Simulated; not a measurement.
{"material": "monolayer ZrNCl on Ti(10-11)", "family": "contacts to monolayer semiconductors", "design": {"channel": "ZrNCl", "contact": "Ti", "face": "(10-11)"}, "system": "monolayer ZrNCl on Ti(10-11)", "channel": "ZrNCl", "contact": "Ti", "contact_structure": "hcp", "contact_face": "(10-11)", "method": "One unstrained sheet on a slab of the contact, relaxed in r²SCAN+rVV10 by our DFT code, with 0.1 eV of Gaussian smearing, from a structure that the learned potential PET-MAD had chosen and relaxed. The free sheet's HSE06 band edges, with spin–orbit shifts from r²SCAN in VASP, are placed by the electrostatic potential at the sheet's innermost atoms. The values are the cells' weighted mean.", "check_against_measurements": {"summary": "Against published spectra of 18 monolayers on clean conductors (such as those of Bruix et al.), hole barriers were 0.20 eV off (root mean square, and 0.64 at worst), and the change from one channel to another 0.13 eV off, while three monolayer transistors' electron barriers (Xing et al. and Liu et al.) were 0.16 to 0.63 eV under the calculated ones. The change from one contact to another is much less sure: in those spectra it was 0.23 eV off, no better than predicting no change (0.20), and in devices, mostly of thicker flakes that were calculated as one sheet, it was 0.34 eV off against 0.42, a gain that rests on one laboratory's series, with only 5 of 14 large calculated changes measured at half their size or more. One more measured contact gave no result, as its relaxation didn't settle. A later comparison, with one spectrum each of MoSSe, WSSe, PtTe₂, phosphorene, arsenene and PbI₂ (such as that of Sakano et al.), was worse: their hole barriers were 0.38 eV off (0.73 for phosphorene), and a change of channel 0.41 eV, against 0.73 for predicting none. Beyond those, only the dichalcogenides of Mo and W, PtSe₂, InSe and GaSe were compared. The other properties, the metallic compounds and most of the other contacts weren't.", "properties": {"electron barrier": {"bar": "missed, with an error of 0.23 eV in a change of contact in spectra, against 0.20 for predicting no change, though it met the bar in devices and, over all the spectra, for a change of channel", "least_change_taken_as_resolved": "0.45 eV"}, "hole barrier": {"bar": "missed, with an error of 0.23 eV in a change of contact in spectra, against 0.20 for predicting no change, though it met the bar in devices and, over all the spectra, for a change of channel", "least_change_taken_as_resolved": "0.45 eV"}}, "failed": {"a barrier's change between two contacts, against spectra": "an error in a change of 0.23 eV, against a bar of 0.40 and 0.20 for predicting no change, though it beat that against devices"}}, "limits": "This is an ideal, clean and static contact to an undoped sheet, unlike a metal that is evaporated straight onto one. The free sheet's edges are moved rigidly, which leaves out the contact's screening of the gap and the mixing of their states. Barriers read from transistors can be far lower. Only pure Fe, Co and Ni have spin, and no charge density wave is looked for, though a contact's free top layer can relax into one. The sheet can shift one thin slab's work function by up to about 0.3 eV.", "caution": "Some of these results are doubtful; see the notes after them.", "definitions": "The electron barrier is the sheet's conduction edge less the Fermi level, and the hole barrier the Fermi level less its valence edge. The spacing is between the two facing planes of atoms. The work of separation parts the two without letting either relax.", "free_sheet": {"structure": "β", "lattice_A": [3.604, 3.604], "ionisation_energy_eV": 7.379, "electron_affinity_eV": 4.498}, "values": {"electron_barrier_eV": -0.326, "hole_barrier_eV": 3.207, "work_function_of_slab_underside_eV": 4.217, "vacuum_level_change_on_adding_sheet_eV": 0.157, "rigid_work_of_separation_J_per_m2": 1.483, "spacing_between_outer_planes_A": 2.201}, "cells": [{"contact_thickness": "8 planes", "contact_strains": [0.0248, -0.031], "area_A2": 168.7, "weight": 0.5, "values": {"electron_barrier_eV": -0.328, "hole_barrier_eV": 3.21, "work_function_of_slab_underside_eV": 4.211, "vacuum_level_change_on_adding_sheet_eV": 0.161, "rigid_work_of_separation_J_per_m2": 1.481, "spacing_between_outer_planes_A": 2.199}, "largest_force_eV_per_A": 0.023, "structure_from_learned_potential": {"cell_A": [[-10.811, 0.0, 0.0], [5.405, -15.604, 0.0], [0.0, 0.0, 29.451]], "symbols": ["Zr", "Zr", "N", "N", "Cl", "Cl", "Zr", "Zr", "N", "N", "Cl", "Cl", "Zr", "Zr", "N", "N", "Cl", "Cl", "Zr", "Zr", "N", "N", "Cl", "Cl", "Zr", "Zr", "N", "N", "Cl", "Cl", "Zr", "Zr", "N", "N", "Cl", "Cl", "Zr", "Zr", "N", "N", "Cl", "Cl", "Zr", "Zr", "N", "N", "Cl", "Cl", "Zr", "Zr", "N", "N", "Cl", "Cl", "Zr", "Zr", "N", "N", "Cl", "Cl", "Zr", "Zr", "N", "N", "Cl", "Cl", "Zr", "Zr", "N", "N", "Cl", "Cl", "Zr", "Zr", "N", "N", "Cl", "Cl", "Zr", "Zr", "N", "N", "Cl", "Cl", "Zr", "Zr", "N", "N", "Cl", "Cl", "Ti", "Ti", "Ti", "Ti", "Ti", "Ti", "Ti", "Ti", "Ti", "Ti", "Ti", "Ti", "Ti", "Ti", "Ti", "Ti", "Ti", "Ti", "Ti", "Ti", "Ti", "Ti", "Ti", "Ti", "Ti", "Ti", "Ti", "Ti", "Ti", "Ti", "Ti", "Ti", "Ti", "Ti", "Ti", "Ti", "Ti", "Ti", "Ti", "Ti", "Ti", "Ti", "Ti", "Ti", "Ti", "Ti", "Ti", "Ti", "Ti", "Ti", "Ti", "Ti", "Ti", "Ti", "Ti", "Ti", "Ti", "Ti", "Ti", "Ti", "Ti", "Ti", "Ti", "Ti", "Ti", "Ti", "Ti", "Ti", "Ti", "Ti", "Ti", "Ti", "Ti", "Ti", "Ti", "Ti", "Ti", "Ti", "Ti", "Ti", "Ti", "Ti", "Ti", "Ti", "Ti", "Ti", "Ti", "Ti"], "positions_A": [[-8.994, -27.853, 20.631], [-7.199, -26.79, 18.061], [-8.976, -27.839, 18.376], [-7.2, -26.788, 20.175], [-9.006, -25.776, 22.441], [-8.948, -25.694, 15.835], [-10.807, -24.753, 20.641], [-9.032, -23.698, 18.072], [-10.81, -24.784, 18.413], [-9.018, -23.692, 20.181], [-10.807, -22.667, 22.445], [-10.836, -22.684, 16.212], [-12.614, -21.631, 20.639], [-10.814, -20.616, 18.067], [-12.625, -21.626, 18.433], [-10.801, -20.607, 20.183], [-12.615, -19.544, 22.428], [-12.568, -19.574, 15.94], [-14.405, -18.506, 20.614], [-12.601, -17.465, 18.047], [-14.399, -18.514, 18.363], [-12.602, -17.468, 20.162], [-14.41, -16.424, 22.424], [-14.463, -16.37, 15.994], [-5.418, -27.865, 20.636], [-3.618, -26.838, 18.076], [-5.43, -27.878, 18.388], [-3.626, -26.839, 20.197], [-5.417, -25.775, 22.446], [-5.417, -25.783, 16.059], [-7.204, -24.719, 20.629], [-5.38, -23.708, 18.076], [-7.213, -24.697, 18.367], [-5.393, -23.702, 20.185], [-7.208, -22.647, 22.433], [-7.121, -22.682, 15.661], [-8.993, -21.611, 20.628], [-7.197, -20.548, 18.061], [-8.967, -21.612, 18.373], [-7.199, -20.546, 20.173], [-9.011, -19.537, 22.431], [-8.928, -19.62, 15.835], [-10.807, -18.516, 20.619], [-9.028, -17.448, 18.058], [-10.804, -18.547, 18.38], [-9.022, -17.459, 20.169], [-10.82, -16.43, 22.43], [-10.834, -16.453, 16.17], [-12.617, -15.382, 20.621], [-10.819, -14.35, 18.066], [-12.631, -15.375, 18.397], [-10.818, -14.346, 20.181], [-12.619, -13.29, 22.435], [-12.596, -13.344, 15.864], [-1.808, -27.869, 20.651], [-0.009, -26.844, 18.084], [-1.825, -27.85, 18.431], [0.005, -26.848, 20.197], [-1.807, -25.796, 22.451], [-1.758, -25.718, 15.949], [-3.598, -24.752, 20.644], [-1.795, -23.711, 18.068], [-3.584, -24.769, 18.414], [-1.795, -23.714, 20.195], [-3.61, -22.659, 22.442], [-3.575, -22.678, 16.088], [-5.406, -21.613, 20.626], [-3.604, -20.602, 18.052], [-5.425, -21.636, 18.382], [-3.616, -20.585, 20.174], [-5.406, -19.531, 22.43], [-5.418, -19.658, 16.035], [-7.203, -18.477, 20.62], [-5.387, -17.448, 18.058], [-7.212, -18.454, 18.353], [-5.391, -17.463, 20.167], [-7.208, -16.434, 22.432], [-7.198, -16.277, 15.894], [-9.01, -15.377, 20.631], [-7.209, -14.326, 18.061], [-9.0, -15.371, 18.403], [-7.205, -14.34, 20.19], [-9.023, -13.314, 22.448], [-9.0, -13.27, 16.032], [-5.399, -15.373, 20.626], [-3.608, -14.328, 18.055], [-5.406, -15.382, 18.402], [-3.606, -14.323, 20.172], [-5.402, -13.312, 22.447], [-5.44, -13.259, 16.192], [-5.412, -1.307, 13.73], [-0.04, -0.12, 13.82], [-5.444, -4.237, 13.83], [-0.004, -2.984, 13.723], [-5.415, -7.115, 13.736], [-0.046, -5.69, 13.838], [-5.443, -10.006, 13.829], [-0.058, -8.487, 13.86], [-5.418, -12.914, 13.737], [0.013, -11.211, 13.731], [-0.043, -14.103, 13.836], [-8.317, -1.409, 13.506], [-2.865, -0.016, 13.536], [-8.227, -4.248, 13.552], [-2.937, -2.832, 13.517], [-8.343, -7.081, 13.514], [-2.909, -5.68, 13.579], [2.578, -9.932, 13.549], [-2.92, -8.516, 13.606], [2.486, -12.772, 13.516], [-2.921, -11.359, 13.522], [-2.868, -14.181, 13.552], [-6.654, 0.0, 11.709], [4.156, -14.186, 11.709], [-6.654, -2.837, 11.709], [-1.249, -1.419, 11.709], [-6.654, -5.674, 11.709], [-1.249, -4.256, 11.709], [-6.654, -8.511, 11.709], [-1.249, -7.093, 11.709], [-6.654, -11.348, 11.709], [-1.249, -9.93, 11.709], [-1.249, -12.767, 11.709], [-9.565, 0.0, 11.381], [1.246, -14.186, 11.381], [-9.565, -2.837, 11.381], [-4.16, -1.419, 11.381], [1.246, -5.674, 11.381], [-4.16, -4.256, 11.381], [1.246, -8.511, 11.381], [-4.16, -7.093, 11.381], [1.246, -11.348, 11.381], [-4.16, -9.93, 11.381], [-4.16, -12.767, 11.381], [-2.498, -14.186, 9.405], [2.907, -12.767, 9.405], [-7.904, -1.419, 9.405], [-2.498, 0.0, 9.405], [-7.904, -4.256, 9.405], [-2.498, -2.837, 9.405], [-7.904, -7.093, 9.405], [-2.498, -5.674, 9.405], [2.907, -9.93, 9.405], [-2.498, -8.511, 9.405], [-2.498, -11.348, 9.405], [-5.409, -14.186, 9.05], [-0.004, -12.767, 9.05], [-0.004, -1.419, 9.05], [-5.409, 0.0, 9.05], [-0.004, -4.256, 9.05], [-5.409, -2.837, 9.05], [-0.004, -7.093, 9.05], [-5.409, -5.674, 9.05], [-0.004, -9.93, 9.05], [-5.409, -8.511, 9.05], [-5.409, -11.348, 9.05], [-3.747, -12.767, 7.306], [1.658, -11.348, 7.306], [-9.153, 0.0, 7.306], [1.658, -14.186, 7.306], [-9.153, -2.837, 7.306], [-3.747, -1.419, 7.306], [1.658, -5.674, 7.306], [-3.747, -4.256, 7.306], [1.658, -8.511, 7.306], [-3.747, -7.093, 7.306], [-3.747, -9.93, 7.306], [4.153, -12.767, 7.0], [-1.253, -11.348, 7.0], [-1.253, 0.0, 7.0], [-1.253, -14.186, 7.0], [-1.253, -2.837, 7.0], [-6.658, -1.419, 7.0], [-1.253, -5.674, 7.0], [-6.658, -4.256, 7.0], [-1.253, -8.511, 7.0], [-6.658, -7.093, 7.0], [-6.658, -9.93, 7.0]]}, "structure_after_dft": {"cell_A": [[-10.811, 0.0, 0.0], [5.405, -15.604, 0.0], [0.0, 0.0, 29.451]], "symbols": ["Zr", "Zr", "N", "N", "Cl", "Cl", "Zr", "Zr", "N", "N", "Cl", "Cl", "Zr", "Zr", "N", "N", "Cl", "Cl", "Zr", "Zr", "N", "N", "Cl", "Cl", "Zr", "Zr", "N", "N", "Cl", "Cl", "Zr", "Zr", "N", "N", "Cl", "Cl", "Zr", "Zr", "N", "N", "Cl", "Cl", "Zr", "Zr", "N", "N", "Cl", "Cl", "Zr", "Zr", "N", "N", "Cl", "Cl", "Zr", "Zr", "N", "N", "Cl", "Cl", "Zr", "Zr", "N", "N", "Cl", "Cl", "Zr", "Zr", "N", "N", "Cl", "Cl", "Zr", "Zr", "N", "N", "Cl", "Cl", "Zr", "Zr", "N", "N", "Cl", "Cl", "Zr", "Zr", "N", "N", "Cl", "Cl", "Ti", "Ti", "Ti", "Ti", "Ti", "Ti", "Ti", "Ti", "Ti", "Ti", "Ti", "Ti", "Ti", "Ti", "Ti", "Ti", "Ti", "Ti", "Ti", "Ti", "Ti", "Ti", "Ti", "Ti", "Ti", "Ti", "Ti", "Ti", "Ti", "Ti", "Ti", "Ti", "Ti", "Ti", "Ti", "Ti", "Ti", "Ti", "Ti", "Ti", "Ti", "Ti", "Ti", "Ti", "Ti", "Ti", "Ti", "Ti", "Ti", "Ti", "Ti", "Ti", "Ti", "Ti", "Ti", "Ti", "Ti", "Ti", "Ti", "Ti", "Ti", "Ti", "Ti", "Ti", "Ti", "Ti", "Ti", "Ti", "Ti", "Ti", "Ti", "Ti", "Ti", "Ti", "Ti", "Ti", "Ti", "Ti", "Ti", "Ti", "Ti", "Ti", "Ti", "Ti", "Ti", "Ti", "Ti", "Ti"], "positions_A": [[-9.003, -27.851, 20.643], [-7.202, -26.79, 18.1], [-8.99, -27.849, 18.397], [-7.206, -26.807, 20.203], [-9.0, -25.773, 22.456], [-8.972, -25.692, 15.927], [-10.807, -24.737, 20.655], [-9.026, -23.699, 18.125], [-10.81, -24.754, 18.442], [-8.997, -23.687, 20.218], [-10.798, -22.652, 22.458], [-10.862, -22.65, 16.206], [-12.607, -21.623, 20.651], [-10.808, -20.586, 18.107], [-12.611, -21.608, 18.464], [-10.801, -20.571, 20.212], [-12.607, -19.533, 22.45], [-12.552, -19.54, 15.958], [-14.409, -18.497, 20.639], [-12.61, -17.445, 18.095], [-14.403, -18.507, 18.407], [-12.607, -17.463, 20.203], [-14.406, -16.416, 22.45], [-14.419, -16.367, 16.06], [-5.405, -27.85, 20.646], [-3.601, -26.827, 18.117], [-5.415, -27.854, 18.414], [-3.601, -26.821, 20.224], [-5.409, -25.773, 22.458], [-5.421, -25.764, 16.069], [-7.202, -24.731, 20.646], [-5.379, -23.7, 18.126], [-7.205, -24.7, 18.402], [-5.407, -23.689, 20.219], [-7.203, -22.648, 22.456], [-7.058, -22.694, 15.51], [-9.006, -21.607, 20.646], [-7.2, -20.549, 18.117], [-8.981, -21.615, 18.4], [-7.203, -20.571, 20.216], [-9.004, -19.53, 22.453], [-8.937, -19.602, 15.928], [-10.806, -18.494, 20.639], [-9.013, -17.448, 18.114], [-10.806, -18.503, 18.408], [-9.002, -17.452, 20.211], [-10.809, -16.416, 22.452], [-10.858, -16.372, 16.147], [-12.61, -15.376, 20.643], [-10.806, -14.33, 18.113], [-12.612, -15.357, 18.441], [-10.813, -14.323, 20.218], [-12.61, -13.281, 22.453], [-12.539, -13.301, 15.843], [-1.799, -27.866, 20.657], [0.001, -26.826, 18.12], [-1.804, -27.849, 18.448], [0.005, -26.82, 20.221], [-1.797, -25.784, 22.463], [-1.742, -25.714, 15.972], [-3.598, -24.739, 20.656], [-1.798, -23.694, 18.109], [-3.588, -24.752, 18.44], [-1.798, -23.71, 20.23], [-3.605, -22.654, 22.459], [-3.56, -22.665, 16.106], [-5.397, -21.607, 20.647], [-3.596, -20.591, 18.107], [-5.418, -21.624, 18.41], [-3.602, -20.574, 20.215], [-5.401, -19.53, 22.455], [-5.433, -19.653, 16.054], [-7.201, -18.488, 20.647], [-5.387, -17.449, 18.114], [-7.203, -18.468, 18.409], [-5.4, -17.452, 20.212], [-7.202, -16.422, 22.455], [-7.147, -16.352, 15.899], [-9.009, -15.368, 20.65], [-7.206, -14.33, 18.108], [-9.002, -15.373, 18.432], [-7.205, -14.342, 20.227], [-9.012, -13.295, 22.462], [-8.959, -13.309, 16.071], [-5.396, -15.367, 20.648], [-3.6, -14.334, 18.109], [-5.403, -15.377, 18.439], [-3.594, -14.319, 20.215], [-5.395, -13.293, 22.46], [-5.447, -13.34, 16.164], [-5.4, -1.362, 13.727], [0.006, -0.031, 13.855], [-5.402, -4.237, 13.857], [-0.001, -2.899, 13.748], [-5.391, -7.087, 13.724], [-0.021, -5.681, 13.815], [-5.404, -9.944, 13.86], [-0.021, -8.512, 13.816], [-5.396, -12.821, 13.731], [-0.007, -11.303, 13.757], [0.008, -14.163, 13.863], [-8.453, -1.408, 13.501], [-2.908, -0.046, 13.454], [-8.287, -4.224, 13.457], [-3.04, -2.838, 13.502], [-8.458, -7.093, 13.516], [-2.984, -5.69, 13.531], [2.519, -9.952, 13.458], [-2.995, -8.499, 13.547], [2.357, -12.781, 13.512], [-3.032, -11.352, 13.503], [-2.914, -14.14, 13.46], [-6.654, 0.0, 11.659], [4.156, -14.186, 11.659], [-6.654, -2.837, 11.659], [-1.249, -1.419, 11.659], [-6.654, -5.674, 11.659], [-1.249, -4.256, 11.659], [-6.654, -8.511, 11.659], [-1.249, -7.093, 11.659], [-6.654, -11.348, 11.659], [-1.249, -9.93, 11.659], [-1.249, -12.767, 11.659], [-9.565, 0.0, 11.323], [1.246, -14.186, 11.323], [-9.565, -2.837, 11.323], [-4.16, -1.419, 11.323], [1.246, -5.674, 11.323], [-4.16, -4.256, 11.323], [1.246, -8.511, 11.323], [-4.16, -7.093, 11.323], [1.246, -11.348, 11.323], [-4.16, -9.93, 11.323], [-4.16, -12.767, 11.323], [-2.498, -14.186, 9.389], [2.907, -12.767, 9.389], [-7.904, -1.419, 9.389], [-2.498, 0.0, 9.389], [-7.904, -4.256, 9.389], [-2.498, -2.837, 9.389], [-7.904, -7.093, 9.389], [-2.498, -5.674, 9.389], [2.907, -9.93, 9.389], [-2.498, -8.511, 9.389], [-2.498, -11.348, 9.389], [-5.409, -14.186, 9.082], [-0.004, -12.767, 9.082], [-0.004, -1.419, 9.082], [-5.409, 0.0, 9.082], [-0.004, -4.256, 9.082], [-5.409, -2.837, 9.082], [-0.004, -7.093, 9.082], [-5.409, -5.674, 9.082], [-0.004, -9.93, 9.082], [-5.409, -8.511, 9.082], [-5.409, -11.348, 9.082], [-3.747, -12.767, 7.275], [1.658, -11.348, 7.275], [-9.153, 0.0, 7.275], [1.658, -14.186, 7.275], [-9.153, -2.837, 7.275], [-3.747, -1.419, 7.275], [1.658, -5.674, 7.275], [-3.747, -4.256, 7.275], [1.658, -8.511, 7.275], [-3.747, -7.093, 7.275], [-3.747, -9.93, 7.275], [4.153, -12.767, 6.968], [-1.253, -11.348, 6.968], [-1.253, 0.0, 6.968], [-1.253, -14.186, 6.968], [-1.253, -2.837, 6.968], [-6.658, -1.419, 6.968], [-1.253, -5.674, 6.968], [-6.658, -4.256, 6.968], [-1.253, -8.511, 6.968], [-6.658, -7.093, 6.968], [-6.658, -9.93, 6.968]]}}, {"contact_thickness": "10 planes", "contact_strains": [0.0248, -0.031], "area_A2": 168.7, "weight": 0.5, "values": {"electron_barrier_eV": -0.324, "hole_barrier_eV": 3.205, "work_function_of_slab_underside_eV": 4.223, "vacuum_level_change_on_adding_sheet_eV": 0.153, "rigid_work_of_separation_J_per_m2": 1.485, "spacing_between_outer_planes_A": 2.203}, "largest_force_eV_per_A": 0.015, "structure_from_learned_potential": {"cell_A": [[-10.811, 0.0, 0.0], [5.405, -15.604, 0.0], [0.0, 0.0, 31.692]], "symbols": ["Zr", "Zr", "N", "N", "Cl", "Cl", "Zr", "Zr", "N", "N", "Cl", "Cl", "Zr", "Zr", "N", "N", "Cl", "Cl", "Zr", "Zr", "N", "N", "Cl", "Cl", "Zr", "Zr", "N", "N", "Cl", "Cl", "Zr", "Zr", "N", "N", "Cl", "Cl", "Zr", "Zr", "N", "N", "Cl", "Cl", "Zr", "Zr", "N", "N", "Cl", "Cl", "Zr", "Zr", "N", "N", "Cl", "Cl", "Zr", "Zr", "N", "N", "Cl", "Cl", "Zr", "Zr", "N", "N", "Cl", "Cl", "Zr", "Zr", "N", "N", "Cl", "Cl", "Zr", "Zr", "N", "N", "Cl", "Cl", "Zr", "Zr", "N", "N", "Cl", "Cl", "Zr", "Zr", "N", "N", "Cl", "Cl", "Ti", "Ti", "Ti", "Ti", "Ti", "Ti", "Ti", "Ti", "Ti", "Ti", "Ti", "Ti", "Ti", "Ti", "Ti", "Ti", "Ti", "Ti", "Ti", "Ti", "Ti", "Ti", "Ti", "Ti", "Ti", "Ti", "Ti", "Ti", "Ti", "Ti", "Ti", "Ti", "Ti", "Ti", "Ti", "Ti", "Ti", "Ti", "Ti", "Ti", "Ti", "Ti", "Ti", "Ti", "Ti", "Ti", "Ti", "Ti", "Ti", "Ti", "Ti", "Ti", "Ti", "Ti", "Ti", "Ti", "Ti", "Ti", "Ti", "Ti", "Ti", "Ti", "Ti", "Ti", "Ti", "Ti", "Ti", "Ti", "Ti", "Ti", "Ti", "Ti", "Ti", "Ti", "Ti", "Ti", "Ti", "Ti", "Ti", "Ti", "Ti", "Ti", "Ti", "Ti", "Ti", "Ti", "Ti", "Ti", "Ti", "Ti", "Ti", "Ti", "Ti", "Ti", "Ti", "Ti", "Ti", "Ti", "Ti", "Ti", "Ti", "Ti", "Ti", "Ti", "Ti", "Ti", "Ti", "Ti", "Ti", "Ti"], "positions_A": [[-12.58, -12.553, 22.862], [-10.783, -11.519, 20.306], [-12.593, -12.546, 20.64], [-10.781, -11.515, 22.421], [-12.582, -10.46, 24.675], [-12.56, -10.52, 18.106], [-14.362, -9.419, 22.871], [-12.568, -8.355, 20.301], [-14.344, -9.407, 20.615], [-12.569, -8.354, 22.415], [-14.374, -7.342, 24.681], [-14.326, -7.258, 18.078], [-16.175, -6.319, 22.882], [-14.402, -5.263, 20.313], [-16.179, -6.35, 20.654], [-14.389, -5.256, 22.422], [-16.175, -4.232, 24.688], [-16.208, -4.247, 18.452], [-17.981, -3.197, 22.882], [-16.183, -2.18, 20.309], [-17.991, -3.191, 20.678], [-16.168, -2.171, 22.425], [-17.983, -1.11, 24.67], [-17.942, -1.139, 18.18], [-8.972, -12.544, 22.872], [-7.171, -11.495, 20.301], [-8.964, -12.538, 20.645], [-7.167, -11.51, 22.43], [-8.986, -10.485, 24.689], [-8.961, -10.438, 18.279], [-10.787, -9.43, 22.876], [-8.986, -8.404, 20.316], [-10.8, -9.443, 20.628], [-8.994, -8.405, 22.438], [-10.786, -7.343, 24.687], [-10.788, -7.349, 18.296], [-12.575, -6.284, 22.869], [-10.749, -5.275, 20.317], [-12.584, -6.262, 20.608], [-10.763, -5.27, 22.426], [-12.577, -4.213, 24.674], [-12.487, -4.249, 17.903], [-14.361, -3.176, 22.869], [-12.564, -2.115, 20.302], [-14.335, -3.177, 20.613], [-12.566, -2.112, 22.414], [-14.377, -1.102, 24.672], [-14.303, -1.188, 18.076], [-16.175, -0.081, 22.86], [-14.396, 0.988, 20.301], [-16.172, -0.111, 20.621], [-14.389, 0.977, 22.411], [-16.188, 2.005, 24.671], [-16.204, 1.982, 18.409], [-5.363, -12.544, 22.866], [-3.571, -11.5, 20.295], [-5.371, -12.555, 20.642], [-3.569, -11.494, 22.412], [-5.363, -10.482, 24.687], [-5.405, -10.432, 18.429], [-7.175, -9.434, 22.891], [-5.376, -8.409, 20.323], [-7.192, -9.415, 20.672], [-5.362, -8.413, 22.436], [-7.175, -7.364, 24.692], [-7.132, -7.282, 18.187], [-8.966, -6.319, 22.885], [-7.164, -5.276, 20.31], [-8.953, -6.335, 20.656], [-7.163, -5.28, 22.438], [-8.98, -4.227, 24.685], [-8.936, -4.241, 18.338], [-10.775, -3.181, 22.868], [-8.972, -2.17, 20.295], [-10.793, -3.202, 20.625], [-8.984, -2.154, 22.418], [-10.774, -1.098, 24.672], [-10.79, -1.222, 18.272], [-12.572, -0.043, 22.861], [-10.755, 0.984, 20.298], [-12.582, -0.021, 20.592], [-10.76, 0.97, 22.407], [-12.576, 2.001, 24.672], [-12.572, 2.158, 18.131], [-8.962, -0.073, 22.856], [-7.159, 0.969, 20.288], [-8.957, -0.083, 20.606], [-7.159, 0.965, 22.404], [-8.968, 2.009, 24.664], [-9.018, 2.058, 18.243], [-5.425, -1.4, 16.065], [0.017, -0.144, 15.961], [-5.392, -4.278, 15.975], [-0.03, -2.858, 16.07], [-5.423, -7.166, 16.066], [-0.039, -5.657, 16.091], [-5.396, -10.07, 15.974], [0.031, -8.387, 15.967], [-5.426, -12.883, 16.052], [-0.025, -11.272, 16.069], [0.014, -14.081, 15.966], [-8.211, -1.413, 15.796], [-2.917, 0.003, 15.764], [-8.327, -4.247, 15.768], [-2.893, -2.842, 15.825], [-8.216, -7.096, 15.794], [-2.902, -5.677, 15.85], [2.502, -9.938, 15.768], [-2.904, -8.519, 15.767], [2.559, -12.785, 15.779], [-2.85, -11.342, 15.794], [-2.895, -14.176, 15.757], [-6.654, 0.0, 13.939], [4.156, -14.186, 13.939], [-6.654, -2.837, 13.939], [-1.249, -1.419, 13.939], [-6.654, -5.674, 13.939], [-1.249, -4.256, 13.939], [-6.654, -8.511, 13.939], [-1.249, -7.093, 13.939], [-6.654, -11.348, 13.939], [-1.249, -9.93, 13.939], [-1.249, -12.767, 13.939], [-9.565, 0.0, 13.607], [1.246, -14.186, 13.607], [-9.565, -2.837, 13.607], [-4.16, -1.419, 13.607], [1.246, -5.674, 13.607], [-4.16, -4.256, 13.607], [1.246, -8.511, 13.607], [-4.16, -7.093, 13.607], [1.246, -11.348, 13.607], [-4.16, -9.93, 13.607], [-4.16, -12.767, 13.607], [-2.498, -14.186, 11.664], [2.907, -12.767, 11.664], [-7.904, -1.419, 11.664], [-2.498, 0.0, 11.664], [-7.904, -4.256, 11.664], [-2.498, -2.837, 11.664], [-7.904, -7.093, 11.664], [-2.498, -5.674, 11.664], [2.907, -9.93, 11.664], [-2.498, -8.511, 11.664], [-2.498, -11.348, 11.664], [-5.409, -14.186, 11.357], [-0.004, -12.767, 11.357], [-0.004, -1.419, 11.357], [-5.409, 0.0, 11.357], [-0.004, -4.256, 11.357], [-5.409, -2.837, 11.357], [-0.004, -7.093, 11.357], [-5.409, -5.674, 11.357], [-0.004, -9.93, 11.357], [-5.409, -8.511, 11.357], [-5.409, -11.348, 11.357], [-3.747, -12.767, 9.421], [1.658, -11.348, 9.421], [-9.153, 0.0, 9.421], [1.658, -14.186, 9.421], [-9.153, -2.837, 9.421], [-3.747, -1.419, 9.421], [1.658, -5.674, 9.421], [-3.747, -4.256, 9.421], [1.658, -8.511, 9.421], [-3.747, -7.093, 9.421], [-3.747, -9.93, 9.421], [4.153, -12.767, 9.039], [-1.253, -11.348, 9.039], [-1.253, 0.0, 9.039], [-1.253, -14.186, 9.039], [-1.253, -2.837, 9.039], [-6.658, -1.419, 9.039], [-1.253, -5.674, 9.039], [-6.658, -4.256, 9.039], [-1.253, -8.511, 9.039], [-6.658, -7.093, 9.039], [-6.658, -9.93, 9.039], [-4.996, -11.348, 7.301], [0.409, -9.93, 7.301], [-4.996, -14.186, 7.301], [0.409, -12.767, 7.301], [0.409, -1.419, 7.301], [-4.996, 0.0, 7.301], [0.409, -4.256, 7.301], [-4.996, -2.837, 7.301], [0.409, -7.093, 7.301], [-4.996, -5.674, 7.301], [-4.996, -8.511, 7.301], [2.904, -11.348, 7.0], [-2.502, -9.93, 7.0], [2.904, -14.186, 7.0], [-2.502, -12.767, 7.0], [-2.502, -1.419, 7.0], [-7.907, 0.0, 7.0], [-2.502, -4.256, 7.0], [-7.907, -2.837, 7.0], [-2.502, -7.093, 7.0], [-7.907, -5.674, 7.0], [2.904, -8.511, 7.0]]}, "structure_after_dft": {"cell_A": [[-10.811, 0.0, 0.0], [5.405, -15.604, 0.0], [0.0, 0.0, 31.692]], "symbols": ["Zr", "Zr", "N", "N", "Cl", "Cl", "Zr", "Zr", "N", "N", "Cl", "Cl", "Zr", "Zr", "N", "N", "Cl", "Cl", "Zr", "Zr", "N", "N", "Cl", "Cl", "Zr", "Zr", "N", "N", "Cl", "Cl", "Zr", "Zr", "N", "N", "Cl", "Cl", "Zr", "Zr", "N", "N", "Cl", "Cl", "Zr", "Zr", "N", "N", "Cl", "Cl", "Zr", "Zr", "N", "N", "Cl", "Cl", "Zr", "Zr", "N", "N", "Cl", "Cl", "Zr", "Zr", "N", "N", "Cl", "Cl", "Zr", "Zr", "N", "N", "Cl", "Cl", "Zr", "Zr", "N", "N", "Cl", "Cl", "Zr", "Zr", "N", "N", "Cl", "Cl", "Zr", "Zr", "N", "N", "Cl", "Cl", "Ti", "Ti", "Ti", "Ti", "Ti", "Ti", "Ti", "Ti", "Ti", "Ti", "Ti", "Ti", "Ti", "Ti", "Ti", "Ti", "Ti", "Ti", "Ti", "Ti", "Ti", "Ti", "Ti", "Ti", "Ti", "Ti", "Ti", "Ti", "Ti", "Ti", "Ti", "Ti", "Ti", "Ti", "Ti", "Ti", "Ti", "Ti", "Ti", "Ti", "Ti", "Ti", "Ti", "Ti", "Ti", "Ti", "Ti", "Ti", "Ti", "Ti", "Ti", "Ti", "Ti", "Ti", "Ti", "Ti", "Ti", "Ti", "Ti", "Ti", "Ti", "Ti", "Ti", "Ti", "Ti", "Ti", "Ti", "Ti", "Ti", "Ti", "Ti", "Ti", "Ti", "Ti", "Ti", "Ti", "Ti", "Ti", "Ti", "Ti", "Ti", "Ti", "Ti", "Ti", "Ti", "Ti", "Ti", "Ti", "Ti", "Ti", "Ti", "Ti", "Ti", "Ti", "Ti", "Ti", "Ti", "Ti", "Ti", "Ti", "Ti", "Ti", "Ti", "Ti", "Ti", "Ti", "Ti", "Ti", "Ti", "Ti"], "positions_A": [[-12.587, -12.546, 22.881], [-10.784, -11.5, 20.35], [-12.588, -12.528, 20.68], [-10.79, -11.493, 22.455], [-12.587, -10.45, 24.69], [-12.523, -10.476, 18.092], [-14.385, -9.416, 22.88], [-12.586, -8.357, 20.337], [-14.372, -9.416, 20.636], [-12.588, -8.373, 22.44], [-14.382, -7.339, 24.693], [-14.366, -7.263, 18.17], [-16.19, -6.302, 22.892], [-14.408, -5.264, 20.362], [-16.193, -6.319, 20.68], [-14.38, -5.252, 22.455], [-16.182, -4.218, 24.695], [-16.247, -4.213, 18.446], [-17.99, -3.188, 22.889], [-16.192, -2.15, 20.345], [-17.994, -3.173, 20.701], [-16.185, -2.137, 22.45], [-17.99, -1.1, 24.688], [-17.944, -1.104, 18.2], [-8.986, -12.537, 22.886], [-7.182, -11.5, 20.345], [-8.979, -12.542, 20.667], [-7.181, -11.512, 22.463], [-8.988, -10.464, 24.698], [-8.936, -10.472, 18.31], [-10.787, -9.416, 22.883], [-8.983, -8.393, 20.354], [-10.797, -9.419, 20.651], [-8.983, -8.387, 22.46], [-10.791, -7.339, 24.695], [-10.814, -7.326, 18.306], [-12.586, -6.297, 22.883], [-10.763, -5.266, 20.363], [-12.589, -6.266, 20.64], [-10.79, -5.255, 22.456], [-12.586, -4.214, 24.693], [-12.469, -4.254, 17.752], [-14.39, -3.171, 22.883], [-12.584, -2.114, 20.354], [-14.365, -3.18, 20.638], [-12.586, -2.136, 22.453], [-14.386, -1.095, 24.691], [-14.331, -1.154, 18.175], [-16.189, -0.059, 22.877], [-14.398, 0.985, 20.35], [-16.19, -0.068, 20.648], [-14.385, 0.984, 22.448], [-16.191, 2.019, 24.689], [-16.244, 2.063, 18.386], [-5.373, -12.537, 22.885], [-3.576, -11.505, 20.346], [-5.379, -12.547, 20.676], [-3.57, -11.489, 22.452], [-5.372, -10.463, 24.697], [-5.424, -10.514, 18.399], [-7.181, -9.431, 22.893], [-5.38, -8.391, 20.356], [-7.184, -9.414, 20.685], [-5.377, -8.386, 22.457], [-7.179, -7.35, 24.7], [-7.133, -7.278, 18.212], [-8.981, -6.305, 22.893], [-7.181, -5.26, 20.346], [-8.972, -6.318, 20.676], [-7.181, -5.276, 22.467], [-8.988, -4.22, 24.696], [-8.945, -4.232, 18.345], [-10.781, -3.173, 22.885], [-8.98, -2.157, 20.344], [-10.802, -3.19, 20.647], [-8.985, -2.14, 22.452], [-10.784, -1.096, 24.692], [-10.824, -1.216, 18.291], [-12.584, -0.052, 22.884], [-10.77, 0.985, 20.352], [-12.587, -0.032, 20.647], [-10.784, 0.982, 22.45], [-12.585, 2.013, 24.692], [-12.533, 2.086, 18.136], [-8.981, -0.062, 22.877], [-7.183, 0.988, 20.333], [-8.976, -0.074, 20.647], [-7.179, 0.97, 22.442], [-8.978, 2.019, 24.688], [-8.988, 2.057, 18.304], [-5.409, -1.402, 16.095], [-0.008, -0.054, 15.986], [-5.401, -4.25, 15.963], [-0.027, -2.841, 16.048], [-5.413, -7.106, 16.097], [-0.029, -5.671, 16.05], [-5.402, -9.978, 15.967], [-0.013, -8.469, 15.994], [-5.41, -12.795, 16.087], [-0.002, -11.328, 16.097], [-0.0, -14.136, 15.965], [-8.292, -1.387, 15.681], [-3.054, -0.006, 15.735], [-8.475, -4.255, 15.757], [-2.996, -2.856, 15.757], [-8.298, -7.116, 15.682], [-3.01, -5.661, 15.775], [2.34, -9.947, 15.752], [-3.046, -8.51, 15.732], [2.489, -12.814, 15.676], [-2.919, -11.3, 15.681], [-3.065, -14.171, 15.743], [-6.654, 0.0, 13.905], [4.156, -14.186, 13.905], [-6.654, -2.837, 13.905], [-1.249, -1.419, 13.905], [-6.654, -5.674, 13.905], [-1.249, -4.256, 13.905], [-6.654, -8.511, 13.905], [-1.249, -7.093, 13.905], [-6.654, -11.348, 13.905], [-1.249, -9.93, 13.905], [-1.249, -12.767, 13.905], [-9.565, 0.0, 13.551], [1.246, -14.186, 13.551], [-9.565, -2.837, 13.551], [-4.16, -1.419, 13.551], [1.246, -5.674, 13.551], [-4.16, -4.256, 13.551], [1.246, -8.511, 13.551], [-4.16, -7.093, 13.551], [1.246, -11.348, 13.551], [-4.16, -9.93, 13.551], [-4.16, -12.767, 13.551], [-2.498, -14.186, 11.643], [2.907, -12.767, 11.643], [-7.904, -1.419, 11.643], [-2.498, 0.0, 11.643], [-7.904, -4.256, 11.643], [-2.498, -2.837, 11.643], [-7.904, -7.093, 11.643], [-2.498, -5.674, 11.643], [2.907, -9.93, 11.643], [-2.498, -8.511, 11.643], [-2.498, -11.348, 11.643], [-5.409, -14.186, 11.334], [-0.004, -12.767, 11.334], [-0.004, -1.419, 11.334], [-5.409, 0.0, 11.334], [-0.004, -4.256, 11.334], [-5.409, -2.837, 11.334], [-0.004, -7.093, 11.334], [-5.409, -5.674, 11.334], [-0.004, -9.93, 11.334], [-5.409, -8.511, 11.334], [-5.409, -11.348, 11.334], [-3.747, -12.767, 9.398], [1.658, -11.348, 9.398], [-9.153, 0.0, 9.398], [1.658, -14.186, 9.398], [-9.153, -2.837, 9.398], [-3.747, -1.419, 9.398], [1.658, -5.674, 9.398], [-3.747, -4.256, 9.398], [1.658, -8.511, 9.398], [-3.747, -7.093, 9.398], [-3.747, -9.93, 9.398], [4.153, -12.767, 9.088], [-1.253, -11.348, 9.088], [-1.253, 0.0, 9.088], [-1.253, -14.186, 9.088], [-1.253, -2.837, 9.088], [-6.658, -1.419, 9.088], [-1.253, -5.674, 9.088], [-6.658, -4.256, 9.088], [-1.253, -8.511, 9.088], [-6.658, -7.093, 9.088], [-6.658, -9.93, 9.088], [-4.996, -11.348, 7.284], [0.409, -9.93, 7.284], [-4.996, -14.186, 7.284], [0.409, -12.767, 7.284], [0.409, -1.419, 7.284], [-4.996, 0.0, 7.284], [0.409, -4.256, 7.284], [-4.996, -2.837, 7.284], [0.409, -7.093, 7.284], [-4.996, -5.674, 7.284], [-4.996, -8.511, 7.284], [2.904, -11.348, 6.983], [-2.502, -9.93, 6.983], [2.904, -14.186, 6.983], [-2.502, -12.767, 6.983], [-2.502, -1.419, 6.983], [-7.907, 0.0, 6.983], [-2.502, -4.256, 6.983], [-7.907, -2.837, 6.983], [-2.502, -7.093, 6.983], [-7.907, -5.674, 6.983], [2.904, -8.511, 6.983]]}}], "notes_on_the_results": {"notes": ["in the first cell, the atoms of the sheet's lowest plane lie from 1.71 to 2.41 Å over the contact's top plane, and the barriers are means over places that differ by up to 0.07 eV", "in the second cell, the atoms of the sheet's lowest plane lie from 1.72 to 2.41 Å over the contact's top plane, and the barriers are means over places that differ by up to 0.07 eV", "in the slab's own method the sheet's conduction edge lies at −0.58 eV from the Fermi level, so with 0.1 eV of smearing electrons enter that band and hold the Fermi level there; the electron barrier uses HSE06's edge with its spin–orbit shift, which lies at +0.26 eV from that one", "a bond in the sheet has changed by over 10%, so the barriers only say where the free sheet's edges would lie"]}, "run_times": ["starting structure from the learned potential PET-MAD, 2 runs (178 to 200 atoms): 132 to 220 s each on 16 vCPUs (AMD EPYC).", "r²SCAN+rVV10 relaxation in our DFT code, 2 runs (178 to 200 atoms): 2,558 to 5,290 s each on 60 vCPUs (AMD EPYC, Intel Xeon).", "r²SCAN+rVV10 single point in our DFT code, 2 runs (178 to 200 atoms): 351 to 436 s each on 60 vCPUs (AMD EPYC).", "r²SCAN+rVV10 single points on the whole and its two parts in our DFT code, 2 runs (178 to 200 atoms): 841 to 1,104 s each on 60 vCPUs (AMD EPYC, Intel Xeon)."]}